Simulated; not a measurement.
{"formula": "Co2PdSn4Se12", "space_group": "C2/m", "property": "magnetic ground state among collinear orders", "method": {"name": "r²SCAN+rVV10", "program": "dft", "known_error": "On insulators without a U in our tests, it told rightly whether a magnet has a net moment or is an antiferromagnet in 124 of 135, missed measured ordered moments by 0.4 μB on average, and gave an order to 9 of 22 that really have none. Its competing phases and elements may have used any of our builds. Put on one zero, their energies agreed within 0.13 meV per atom in nine of ten, but about one magnetic run in fifty ended in another state."}, "notes": ["The moments are spins alone, and a site's is that within a sphere whose radius is about 0.4 of its atom's shortest bond.", "The values leave out spin–orbit coupling."], "caution": "Some of these results are doubtful; see the notes after them.", "values": {"magnetic_order": "antiferromagnetic", "kind_of_order_is_decided_in_this_method": false, "net_moment_μB_per_formula_unit": 0.0, "site_moments_μB": {"Co": [0.05, -0.05]}}, "structure": {"cell": {"a": 12.328, "b": 3.697, "c": 20.882, "beta": 102.02}, "sites": [["Co", "4i", 0.0726, 0, 0.2722], ["Pd", "2a", 0, 0, 0], ["Sn", "4i", 0.3078, 0, 0.5791], ["Sn", "4i", 0.4672, 0, 0.1233], ["Se", "4i", 0.0368, 0, 0.3764], ["Se", "4i", 0.1206, 0, 0.1137], ["Se", "4i", 0.1611, 0, 0.9454], ["Se", "4i", 0.3018, 0, 0.7089], ["Se", "4i", 0.3523, 0, 0.457], ["Se", "4i", 0.4416, 0, 0.2411]], "relaxed_in": "r²SCAN+rVV10", "starting_structure": "a calculated one from the Open Quantum Materials Database"}, "ground_state": {"method": "r²SCAN+rVV10", "program": "dft", "energy_above_hull_meV_per_atom": 118}, "notes_on_the_results": {"notes": ["The magnetic order is undecided, since the lowest states are too close to rank with confidence. The values are for one of them. Spins are opposed in all of the Co–Co pairs at 3.70 Å. The spins form (1 1 −1) layers 1.4 to 2.1 Å apart, two up and two down.", "This is the lowest state found from ten collinear starts. With the two compared states relaxed and with the full k-points, this state lies 0.9 meV per Co below the state without moments.", "The ground state's band edges weren't searched for again with spin–orbit coupling, so its gap with that may be too wide.", "In r²SCAN+rVV10, a gap as narrow as this crystal's is often half the real one, or less."]}}